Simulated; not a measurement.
{"formula": "Ag2Ta3TeS6", "space_group": "Amm2", "property": "electric field gradients and quadrupole couplings", "method": {"name": "r²SCAN", "program": "dft", "known_error": "In our tests on 74 crystals, 83 quadrupole couplings of various elements lay typically 10% from the measured ones, and within 25% four times in five, though small ones can be far off."}, "notes": ["The gradients are for atoms at rest. Vzz is the tensor's principal value of largest size. A coupling is the size of eQVzz/h, for the isotope's tabulated quadrupole moment Q (Stone, IAEA, INDC(NDS)-0833, 2021). A site's number counts its element's sites in the structure's order.", "Spin–orbit coupling is left out, which can move the gradients at and beside Ta and Te. In our tests it moved some heavy elements' by next to nothing, and Bi's in Bi₂Se₃ by over half."], "caution": "Some of these results are doubtful; see the notes after them.", "values": {"sites": {"Ag": {"Vzz_1e21_V_per_m2": -8.55, "asymmetry": 0.82}, "Ta1": {"Vzz_1e21_V_per_m2": -13.5, "asymmetry": 0.01, "isotope": "181Ta", "quadrupole_coupling_size_MHz": 1033, "highest_NQR_line_MHz": 221}, "Ta2": {"Vzz_1e21_V_per_m2": -12.6, "asymmetry": 0.12, "isotope": "181Ta", "quadrupole_coupling_size_MHz": 968, "highest_NQR_line_MHz": 207}, "Te": {"Vzz_1e21_V_per_m2": 84.4, "asymmetry": 0.11}, "S1": {"Vzz_1e21_V_per_m2": 5.92, "asymmetry": 0.02, "Vzz_axis": "along a (towards a neighbouring Te)", "isotope": "33S", "quadrupole_coupling_size_MHz": 9.93, "highest_NQR_line_MHz": 4.96}, "S2": {"Vzz_1e21_V_per_m2": 1.62, "asymmetry": 0.04, "Vzz_axis": "towards a neighbouring Ag", "isotope": "33S", "quadrupole_coupling_size_MHz": 2.73, "highest_NQR_line_MHz": 1.36}}}, "structure": {"cell": {"a": 8.273, "b": 9.919, "c": 5.74}, "sites": [["Ag", "4d", 0, 0.1746, 0], ["Ta", "2b", 0.5, 0, 0.0987], ["Ta", "4e", 0.5, 0.1691, 0.6068], ["Te", "2a", 0, 0, 0.4316], ["S", "4c", 0.3181, 0, 0.436], ["S", "8f", 0.309, 0.1668, 0.9381]], "relaxed_in": "r²SCAN", "starting_structure": "a calculated one, made by putting other elements into a structure from the Materials Project or the Crystallography Open Database and relaxing it with the learned potential PET-OMat"}, "ground_state": {"method": "r²SCAN", "program": "dft", "energy_above_hull_meV_per_atom": 0, "magnetic_order": "none"}, "notes_on_the_results": {"notes": ["By Löwdin's projections, S1's p orbital along the axis of Vzz holds 1.40 electrons, and the two across it 1.52 each on average; S2's p orbital along the axis of Vzz holds 1.55 electrons, and the two across it 1.51 each on average. These counts move charge from anions to cations, so they compare only between sites with like neighbours, and to about 0.03 electron. In our tests an imbalance of under 0.2 electron followed the gradient poorly.", "At Ag, Ta1, Ta2 and Te, a coarser mesh of k-points may change the gradient by up to a quarter, or by 0.04 × 10²¹ V/m² where it is small.", "Where the asymmetry is near 1, Vzz's sign and axis say little.", "The remaining notes are on the crystal's structure and ground state.", "The ground state's Fermi level lies about 0.5 eV below a gap of about 0.5 eV, with 1 hole between them for every 12 atoms."]}, "run_times": {"this_property": ["r²SCAN single point with electric field gradients (12 atoms, 768 k-points): 28 s on 16 vCPUs (AMD EPYC).", "r²SCAN single point with electric field gradients (12 atoms, 360 k-points): 42 s on 4 vCPUs (AMD EPYC).", "r²SCAN single point (12 atoms, 360 k-points): 58 s on 4 vCPUs (AMD EPYC).", "Together these used 14 vCPU-minutes."]}}